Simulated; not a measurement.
{"formula": "Ce4ReBr5", "space_group": "C2/m", "property": "orbital make-up of the electronic states", "method": {"name": "r²SCAN+U (U = 1 eV on Ce), with Löwdin's projections of the states", "program": "dft", "known_error": "We haven't tested it with a U on an f shell, and without a U another choice of orbitals often changes a share by 10 to 60% of itself, and typically moves a centre by 0.1 eV, or by 0.3 for an early metal's d and 0.7 for a metal's p."}, "notes": ["The DFT code projects the states on free atoms' orbitals, made orthogonal by Löwdin's method, and our own script averages over energy, so counts and shares are approximate.", "A shell's centre is the mean energy of the middle 80% of its filled states, over all its element's atoms, and its marks are the means around their 10% and 90% points. Its count includes its share of the bonds, so a formally empty shell has one too.", "Energies are from the Fermi level, and states are counted down to −12 eV, or −17 for Ce 5d and Br 4p. A shell may have gaps between its marks, so its centre is a mean and needn't be a level. Weight in a distant band can pull a mark far out, and the centre too.", "The U lowers the filled states of the shell that it acts on and raises the empty ones, so these figures depend on its size.", "Densities of states are of both spins, and are converged to about 5%, except beside narrow peaks and in dips. Those at the Fermi level are averaged over about 0.1 eV, so beside a steep edge they take in its tail.", "The rest of the states lies in shells that aren't named, such as most elements' outer s, or in no orbital, as between the atoms. Most metals' empty p shells aren't projected on, so their neighbours' counts and shares take in part of that weight.", "The d shell of Ce is wide enough to take in part of the neighbours' states, so its weight in the filled states and at the Fermi level can be too high.", "These states are calculated without spin–orbit coupling, which would split Br 4p, Ce 4f and Re 5d.", "The remaining notes are on the crystal's structure and ground state.", "r²SCAN+U can choose the wrong magnetic order, or give one to a crystal that really has none."], "caution": "The crystal's structure or ground state is in some doubt; see the notes after the results.", "structure": {"cell": {"a": 18.683, "b": 4.275, "c": 9.052, "beta": 106.24}, "sites": [["Ce", "4i", 0.1449, 0, 0.08], ["Ce", "4i", 0.4964, 0, 0.7674], ["Re", "2a", 0, 0, 0], ["Br", "2c", 0, 0, 0.5], ["Br", "4i", 0.3311, 0, 0.1507], ["Br", "4i", 0.3277, 0, 0.67]], "relaxed_in": "r²SCAN+U (U = 1 eV on Ce)", "starting_structure": "a calculated one from the Alexandria database"}, "values": {"filled_shells": {"Ce 5d": {"electrons_per_atom": 1.9, "centre_eV": -2.87, "lower_mark_eV": -5.8, "upper_mark_eV": -0.5}, "Ce 4f": {"electrons_per_atom": 1.2, "centre_eV": -1.09, "lower_mark_eV": -2.0, "upper_mark_eV": -0.9}, "Re 5d": {"electrons_per_atom": 6.1, "centre_eV": -1.74, "lower_mark_eV": -2.5, "upper_mark_eV": -0.9}, "Br 4p": {"electrons_per_atom": 5.3, "centre_eV": -5.25, "lower_mark_eV": -6.0, "upper_mark_eV": -4.6}}, "states_at_the_fermi_level_per_eV_per_atom": 0.34, "mean_states_per_eV_per_atom_in_ranges_from_the_fermi_level": {"−1.5 to 0 eV": 0.63, "−0.3 to 0 eV": 0.36, "0 to 0.3 eV": 0.46, "0 to 1.5 eV": 1.45}, "shares_at_the_fermi_level_percent": {"Ce 5d": 58, "Ce 4f": 12, "Re 5d": 9, "Br 4p": 6, "the rest": 15}, "states_at_the_fermi_level_per_eV_per_atom_of_its_element": {"Ce 5d": 0.5, "Ce 4f": 0.11, "Re 5d": 0.32, "Br 4p": 0.039}}, "ground_state": {"method": "r²SCAN+U", "program": "dft", "energy_above_hull_meV_per_atom": 0, "magnetic_order": "ferromagnetic", "kind_of_order_is_decided_in_this_method": false}, "notes_on_the_results": {"notes": ["Within 1.5 eV of the Fermi level the density of states, per eV and atom and averaged over about 0.1 eV, is highest (3.54) at +0.95 eV. It stays above half of that from +0.73 to +1.13 eV. Within 1.5 eV of the Fermi level it is lowest (0.14) at −0.50 eV.", "The remaining notes are on the crystal's structure and ground state.", "The lowest calculated mixture of competing phases rests on the fitted energy of Ce, with which that metal's compounds are usually off by 0.1 eV for each of its atoms, and seldom by over 0.3. Alloys and other metal-rich compounds of Ce are left out in r²SCAN+U, and one of them might lower the mixture.", "The magnetic order is undecided, since the lowest states are too close to rank with confidence.", "An order of the f orbitals shifts atoms by up to 0.02 Å, which is averaged out in the structure that is given.", "The electrons with a U may settle in several states, and this is the lowest that a search found in this cell.", "The crystal comes out as a metal with its U, which suits insulators: a U favours moments, and an order of charges or orbitals that would open a gap can be missed."]}, "run_times": {"this_property": ["r²SCAN+U single point with density of states (10 atoms, 144 k-points, 1,024-point k-mesh for the density of states, spin-polarised): 5.4 min on 16 vCPUs (Intel Xeon)."]}}